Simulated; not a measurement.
{"formula": "Zr8C3Sb2N3", "space_group": "P-3m1", "property": "Bader charges", "method": {"name": "r²SCAN, with Bader's analysis of the density", "program": "our DFT code", "known_error": "In our tests on over 100 crystals, our DFT code's and VASP's mean charges of an element differed by 0.01 e in the median, and by about 0.3 e at most, in perchlorates, where our DFT code's match a calculation with all the electrons."}, "notes": ["Sites are numbered by element in the order of the structure's list, and are given only where an element's atoms differ by 0.05 e or more.", "A Bader charge is not an oxidation state: in a salt it's usually smaller, and in an alloy it also counts how the atoms share the space.", "Our own script averages the atoms' charges, and gives any maximum of the density on a bond between two like atoms of a non-metal or metalloid to those atoms.", "Electrons between the atoms, as in an electride, count as an atom's unless the density has a maximum there.", "The values leave out spin–orbit coupling."], "values": {"mean_charges_e": {"Zr": 1.79, "C": -2.08, "Sb": -1.08, "N": -1.97}, "charges_of_unlike_sites_e": {"Zr1": 1.69, "Zr2": 1.53, "Zr3": 1.95, "Zr4": 1.98}, "mean_basin_volumes_Å3": {"Zr": 12.8, "C": 14.7, "Sb": 27.5, "N": 13.1}}, "structure": {"cell": {"a": 3.359, "c": 24.614}, "sites": [["Zr", "2c", 0, 0, 0.1599], ["Zr", "2c", 0, 0, 0.3461], ["Zr", "2d", "1/3", "2/3", 0.0534], ["Zr", "2d", "1/3", "2/3", 0.4459], ["C", "1a", 0, 0, 0], ["C", "2d", "1/3", "2/3", 0.8879], ["Sb", "2d", "1/3", "2/3", 0.2535], ["N", "1b", 0, 0, 0.5], ["N", "2d", "1/3", "2/3", 0.6039]], "relaxed_in": "r²SCAN", "starting_structure": "a calculated one from the Open Quantum Materials Database"}, "ground_state": {"method": "r²SCAN", "program": "our DFT code", "energy_above_hull_meV_per_atom": 101, "magnetic_order": "none"}, "run_times": {"this_property": ["Our DFT code, r²SCAN single point with Bader charges (16 atoms, 450 k-points): 7 s on 16 vCPUs (AMD EPYC)."]}}